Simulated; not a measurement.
{"formula": "CsOH·3H2O", "space_group": "P2_1/c", "property": "point defect", "of": {"defect": "F on O's site", "site": ["O", "4e", 0.3042, 0.5345, 0.111]}, "method": {"name": "HSE06 supercell at one k-point, with the atoms held where r²SCAN+rVV10 left them after a search in PBEsol, and corrected for its size", "program": "VASP 6.6.1, with our DFT code for the band gap and the permittivities, and pydefect 0.10.1 for the correction"}, "notes": ["Only the nearest neighbours are listed, so longer bonds may be left out.", "The remaining notes are on the crystal's structure and ground state.", "The gap in r²SCAN+rVV10 is typically 20 to 30% too narrow, by our tests."], "caution": "Some of these results are doubtful; see the notes after them.", "values": {"host_band_gap_eV": 6.51, "stable_charges": [1, -1], "transition_levels": [{"charges": "+1/-1", "above_valence_band_eV": 4.81, "below_conduction_band_eV": 1.7}]}, "structure": {"cell": {"a": 8.597, "b": 5.923, "c": 12.125, "beta": 127.78}, "sites": [["Cs", "4e", 0.1822, 0.1578, 0.2428], ["O", "4e", 0.002, 0.7067, 0.0973], ["O", "4e", 0.2696, 0.6281, 0.4361], ["O", "4e", 0.3042, 0.5345, 0.111], ["O", "4e", 0.4957, 0.1831, 0.1369], ["H", "4e", 0.1129, 0.1207, 0.4807], ["H", "4e", 0.1152, 0.6448, 0.1048], ["H", "4e", 0.3013, 0.6491, 0.0518], ["H", "4e", 0.3419, 0.5129, 0.5102], ["H", "4e", 0.3532, 0.6577, 0.4073], ["H", "4e", 0.4294, 0.6295, 0.263], ["H", "4e", 0.4235, 0.1724, 0.6268]], "relaxed_in": "r²SCAN+rVV10", "starting_structure": "a measured one from the Crystallography Open Database"}, "ground_state": {"method": "r²SCAN+rVV10", "program": "our DFT code", "energy_above_hull_meV_per_atom": 0, "magnetic_order": "none"}, "notes_on_the_results": {"notes": ["Charges from +1 to −1 were calculated, in a supercell of 96 atoms whose images lie 10.4 Å apart. There, at one mean-value k-point, away from Γ, VASP relaxed eleven defect structures with PBEsol, and then, with r²SCAN+rVV10, the best at each charge that the defect held. A relaxation stops, often at its first step in the second functional, once it is predicted to gain under 4 meV more in the first or 8 meV in the second, and that gain is counted. One that runs out of steps may have up to 50 meV left. The size correction (after Kumagai and Oba) uses a static permittivity of 6.7 to 7.7 by axis. Of three sites it is on the one that is lowest at a charge of +1, by 0.16 and 0.16 eV in PBEsol. Its other charges were started only there, and on another site its levels may differ. Of the four sites that O has, only three were calculated.", "VASP then ran HSE06 on three of the defect's structures and on the perfect cell, with the atoms held. Those are the states that were stable in r²SCAN or might become so, and the hybrid hasn't tested any other charge. The valence-band top is the perfect cell's highest level, moved by r²SCAN's step from its k-point to the true top, and the gap of 6.5 eV is HSE06's by our DFT code.", "As the Fermi level rises through the gap, the defect's charge goes from +1 to −1. (+1/−1) lies 4.81 eV above the valence-band top and 1.70 eV below the conduction-band bottom. It takes more than one electron at once (negative U), and there the charge 0 lies 1.58 eV higher by a hydrogen-like estimate.", "Counting from the valence-band top, the study from r²SCAN+rVV10's energies, in the same gap, has (+1/−1) at 4.62 eV.", "At a charge of +1, it has 5 H at 1.60 to 1.77 Å, where O had 5 H at 0.98 to 1.71 Å. At a charge of −1, it has 3 H at 1.46 to 1.70 Å, where O had 4 H at 0.98 to 1.71 Å (of which 1 H is now 2.75 Å away), and lies 0.6 Å off the site, and 2 H atoms have moved 1.4 to 1.6 Å off their sites.", "At a charge of +1, HSE06 leaves a force of 1.0 eV/Å, net of any in the perfect cell, on an atom, so that state might gain up to some tenths of an eV by relaxing.", "HSE06 often makes so wide a gap too narrow, by a few tenths of an eV or, in the widest, by over 2 eV, so levels may lie further from one edge or both than is given, and one just inside the true gap may be missed.", "The remaining notes are on the crystal's structure and ground state.", "Its volume ends 6% smaller than in the measured structure from which it began. The calculation leaves out thermal and zero-point expansion."], "on_the_method": {"known_error": "Twenty donors' levels were 0.13 eV from measured ones on average, but the eight deeper than 0.1 eV were 0.3 off and the worst 1.2."}}, "run_times": {"this_property": ["Our DFT code, r²SCAN single point, 2 runs (48 atoms): 7 s (24 k-points) and 13 s (80 k-points) on 16 vCPUs (AMD EPYC).", "Our DFT code, r²SCAN single point with band energies, 2 runs (48 atoms, 24 k-points): 8 s (bands at 21 k-points) and 16 s (bands at 72 k-points) on 16 vCPUs (AMD EPYC).", "Our DFT code, HSE06 single point with band energies (48 atoms, 12 k-points, bands at 2 k-points): 1.9 min on 16 vCPUs (AMD EPYC).", "Our DFT code, r²SCAN single point with band energies (48 atoms, 48 k-points, bands at 4 k-points): 9 s on 16 vCPUs (AMD EPYC).", "Our DFT code, r²SCAN DFPT Γ-point phonons, permittivity and Born charges with their ground state (48 atoms, 24 k-points, further k-points of its own for the field's response): 74 s on 16 vCPUs (AMD EPYC).", "pydefect, finite-size charge corrections, 13 runs: 2 to 3 s each on 4 vCPUs, summing to 35 s.", "Its runs, timed or not, include those on the perfect crystal, and the semilocal search for the defect's structures."]}}